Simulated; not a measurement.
{"formula": "Ca2Ru5B4", "space_group": "Fmmm", "property": "relaxed structure and formation energy", "method": {"name": "r²SCAN", "program": "our DFT code", "known_error": "On alloys and other crystals with few anions or none in our tests, it missed measured formation enthalpies by 0.05 eV per atom and volumes by 1.5% on average. Its competing phases and elements may have used any of our builds. Put on one zero, their energies agreed within 0.13 meV per atom in nine of ten, but about one magnetic run in fifty ended in another state."}, "notes": ["A learned potential took the relaxation's first steps, and DFT finished it. No distortion of lower symmetry was looked for, except any that an order of spins or orbitals brings, so the crystal may be unstable against one.", "The hull is built from a list of measured and predicted phases of these elements, in the same method. Most of those were relaxed by a learned potential and then loosely by DFT, which in a few left the potential's cell as it was.", "In our tests the cohesive energies of 22 transition metals missed by 0.4 eV per atom on average, and a compound carries its elements' errors in proportion.", "The states at the Fermi level are averaged over about 0.1 eV.", "A label such as Ru1 counts that element's sites, in the structure's order.", "The formation energy is relative to fcc Ca, hcp Ru and α-rhombohedral B.", "The calculation leaves out spin–orbit coupling, which is strong on Ru, and can change or remove the moments, and with them the order and any gap.", "r²SCAN can give a metal moments that are too large, or that the real one lacks, and can choose the wrong order."], "structure": {"cell": {"a": 5.452, "b": 9.917, "c": 11.237}, "sites": [["Ca", "8i", 0, 0, 0.3547], ["Ru", "4a", 0, 0, 0], ["Ru", "8e", 0.25, 0.25, 0], ["Ru", "8f", 0.25, 0.25, 0.25], ["B", "16m", 0, 0.1607, 0.1331]], "relaxed_in": "r²SCAN", "before_relaxation": {"source": "a calculated one, made by putting other elements into a structure from the Materials Project or the Crystallography Open Database and relaxing it with the learned potential PET-OMat", "space_group": "Fmmm", "cell": {"a": 5.517, "b": 9.861, "c": 11.31}, "sites": [["Ca", "8i", 0, 0, 0.3538], ["Ru", "4a", 0, 0, 0], ["Ru", "8e", 0.25, 0.25, 0], ["Ru", "8f", 0.25, 0.25, 0.25], ["B", "16m", 0, 0.1641, 0.132]]}}, "values": {"formation_energy_eV_per_atom": -0.348, "energy_above_hull_meV_per_atom": 34, "cohesive_energy_eV_per_atom": 5.84, "band_gap_eV": 0.0, "states_at_fermi_level_per_eV_per_atom": 0.53, "unenhanced_sommerfeld_coefficient_mJ_per_K2_per_mol_of_atoms": 1.24, "density_g_per_cm3": 6.87, "volume_Å3_per_atom": 13.81, "magnetic_order": "antiferromagnetic", "kind_of_order_is_decided_in_this_method": true, "net_moment_μB_per_formula_unit": 0.0, "dimensions_of_bonding": 3, "is_polar": false, "nearest_neighbours_Å": {"Ru–B": 2.09, "Ca–B": 2.96}, "neighbours": {"Ca": "8 B (2 at 2.96, 4 at 3.16 and 2 at 3.37 Å), 10 Ru (4 at 3.06, 2 at 3.18 and 4 at 3.27 Å) and 3 Ca (1 at 3.26 and 2 at 3.60 Å)", "Ru1": "4 B at 2.19 Å, 4 Ru at 2.83 Å and 4 Ca at 3.18 Å", "Ru2": "4 B at 2.21 Å, 6 Ru (2 at 2.73, 2 at 2.81 and 2 at 2.83 Å) and 4 Ca at 3.27 Å", "Ru3": "4 B at 2.09 Å, 4 Ru (2 at 2.73 and 2 at 2.81 Å) and 4 Ca at 3.06 Å", "B": "5 Ru (2 at 2.09, 1 at 2.19 and 2 at 2.21 Å) and 3 Ca (1 at 2.96 and 2 at 3.16 Å)"}, "lowest_mixture_of_other_formulas": [{"formula": "CaRu2B2", "space_group": "I4/mmm", "share_of_atoms": 0.909, "formation_energy_eV_per_atom": -0.421, "structure_is_from": "Alexandria"}, {"formula": "Ru", "share_of_atoms": 0.091}], "energy_above_that_mixture_meV_per_atom": 34}, "repeats": [{"of": "relaxation and ground state", "report": ["VASP relaxed Ca₂Ru₅B₄ again in r²SCAN, from our DFT code's structure but with its own starting spins, with VASP's own PAW files and energies of the elements. Our DFT code's values are in brackets.", "It has space group Fmmm, with a = 5.468 Å (5.452 Å), b = 9.865 Å (9.917 Å), c = 11.264 Å (11.237 Å), and no atom shifted by more than 0.006 Å within the cell.", "Formation energy: −0.351 eV per atom (−0.348).", "Volume: 13.81 Å³ per atom (13.81).", "Gap: 0.00 eV (0.00).", "Net moment: 0.00 μB per formula unit (0.00).", "Largest site moment: 0.77 μB (0.72).", "Magnetism: undecided, since the lowest states are too close to rank with confidence. One has a net moment of 2.3 μB per formula unit, and the results here are for another, which is antiferromagnetic, with no net moment. Spins are parallel out to 5.47 Å, and opposed in 1/3 of the Ru2–Ru2 pairs at 5.64 Å and in all at 6.26 Å. That leaves out the Ru atoms with smaller moments. The spins form alternating (001) layers, 5.6 Å apart. The moments within atomic spheres, whose radii are about 0.4 of each atom's shortest bond and so grow with it, are Ru1 ±0.23, Ru2 ±0.77 μB.", "This is the lowest state found from 12 collinear starts. On the structure to which parallel spins first relaxed, rougher runs with fewer k-points give the states these energies in meV per magnetic atom, by the share of Ru2–Ru2 pairs that are opposed: this order (none at 2.75 Å, none at 4.91 Å and 1/3 at 5.63 Å), −7.0; none at 2.75 Å, all at 4.91 Å and 2/3 at 5.63 Å (0.7 μB on only 2/3 of the Ru), −3.6; none at 2.75 Å, all at 4.91 Å and all at 5.63 Å (0.7 μB on only 2/3 of the Ru), −2.6; parallel, 0; all at 2.75 Å, none at 4.91 Å and 2/3 at 5.63 Å (0.5 μB on only 2/3 of the Ru), +15.8. With each relaxed and with the full k-points, this state lies 4.9 meV per magnetic atom below parallel spins. The list leaves out further states, from +18.3 up. The atoms that count as magnetic here are 2/5 of the Ru."], "run_times": {"this_calculation": ["The learned potential PET-OMat, finite-difference Hessian to precondition DFT's relaxation, 7 runs: from 11 s (22 atoms) to 14 s (11 atoms) on 4 vCPUs (AMD EPYC), summing to 88 s."]}}], "notes_on_the_results": {"notes": ["Learned potentials relaxed some other structures of this formula and put them higher, and DFT didn't calculate them. The nearest is in space group Pbam, and is estimated to lie about 90 meV per atom higher.", "The relaxed crystal is itself among the listed phases, one from Alexandria."]}, "run_times": {"relaxation_and_ground_state": ["The learned potential PET-MAD, first guess at the structure, which DFT may not use (11 atoms): 18 s on 4 vCPUs (AMD EPYC).", "Our DFT code, r²SCAN single point, 3 runs (11 atoms): from 14 s (60 k-points, spin-polarised) to 28 s (288 k-points, spin-polarised, light settings) on 4 vCPUs (AMD EPYC), summing to 56 s.", "Our DFT code, r²SCAN single point, 8 runs (spin-polarised): from 6 s (11 atoms, 7×7×7 k-mesh, light settings) to 63 s (22 atoms, 180 k-points, light settings) on 16 vCPUs (AMD EPYC), summing to 3.8 min.", "Our DFT code, r²SCAN relaxation, 7 runs (spin-polarised): from 29 s (11 atoms, 256 k-points, 9 steps) to 1.9 min (22 atoms, 300 k-points, 4 steps) on 16 vCPUs (AMD EPYC), summing to 7.5 min.", "Our DFT code, r²SCAN single point, 8 runs (spin-polarised, light settings): from 25 s to 2.9 min (both of those: 22 atoms, 144 k-points) on 16 vCPUs (AMD EPYC), summing to 9.7 min.", "Our DFT code, r²SCAN single point with band energies (22 atoms, 300 k-points, bands at 150 k-points, spin-polarised): 2.2 min on 16 vCPUs (AMD EPYC).", "Together these used 6.3 vCPU-hours."]}}